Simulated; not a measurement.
{"material": "amorphous Ge₁₃Se₈₇", "family": "infrared chalcogenide glasses", "design": {"base": "Se", "second": "Ge", "second_percent": 13, "third": null, "third_percent": 0, "fourth": null, "fourth_percent": 0}, "nominal_atomic_percent": {"Ge": 13.0, "Se": 87.0}, "method": "A learned potential (a NEP) cooled 6 melts of about 100 atoms (starting temperature 1200 K) at 0.7 K/ps, under 0.3 GPa, and another, PET-MAD, annealed them. r²SCAN+rVV10 then relaxed each glass's atoms and volume at 0 K. The melts were cooled under a load, which was chosen to bring six trial glasses near their measured densities. So fast a quench leaves more disorder than a real glass has, and the composition may really crystallise or unmix. VASP then calculated the cells in r²SCAN+rVV10 at one k-point, without spin. A cell counts as relaxed if no force is over 0.15 eV/Å. A learned potential proposes how the ions follow a strain or a field, and directions in which it slides are pinned. That can leave one cell's modulus a fifth too high. The moduli are Voigt's averages, an upper bound. Neighbours are counted within 0.4 Å of the sum of their covalent radii but not across four-membered rings, and their means are over the atoms. The mean bond length averages each kind of bond's median. The formation energy is from the elements' crystals and molecules, whose runs had their own cutoff and k-meshes, with no correction. The electrons' responses are plain r²SCAN's. The spectrum is of independent electrons on a finer mesh, with the empty bands raised by HSE06's shift. Tauc's line is fitted where α is 100,000 to 400,000 per cm. The index is at 1550 nm, from that spectrum alone. The index leaves out the defects' absorption, below the Tauc gap or under 0.25 eV in r²SCAN. A nearly gapless cell's index can be a fifth from the others'.", "check_against_measurements": {"summary": "Against measurements on chalcogenide films and glasses, this method's mean error, and its root-mean-square error in a change, were: density 3% low and 4% (32 cases, and 1 with no value); Young's modulus 14% low and 20% (32 cases); index 7% high and 11% (18 cases); dielectric constant κ 4% high and 24% (8 cases, and 2 with no value); Tauc gap 22% low and 29% (27 cases). Over amorphous materials of all sorts, they were 1% high and 2% for 50 bond lengths, and 1% high and 13% for 53 coordination numbers. Between like materials the Tauc gap did no better than predicting no change. There were too few cases to judge dielectric constant κ. No formation energy or thermal conductivity was compared.", "properties": {"density": {"bar": "met", "least_change_taken_as_resolved": "10%"}, "Young's modulus": {"bar": "missed, with an error in a change of 20%, against a bar of 13% and 44% for predicting no change", "least_change_taken_as_resolved": "22%"}, "refractive index": {"bar": "missed, with an error in a change of 11%, against a bar of 3.5% and 22% for predicting no change", "least_change_taken_as_resolved": "13%"}, "mean bond length": {"bar": "missed, with an error in a change of 2.7% among films, against a bar of 2% and 22% for predicting no change", "least_change_taken_as_resolved": "4%"}, "mean coordination number": {"bar": "missed, with an error in a change of 13% (15% among films), against a bar of 10% and 69% for predicting no change", "least_change_taken_as_resolved": "17%"}}, "failed": {"Tauc gap, between like materials": "an error in a change of 29%, against a bar of 9% and 24% for predicting no change"}}, "remarks": ["Tauc's line is fitted to the cells' mean r²SCAN spectrum of independent electrons, raised by that much, where α is 100,000 to 400,000 cm⁻¹."], "density_g_per_cm3": {"mean": 4.188, "standard_error": 0.028, "cells": 6}, "youngs_modulus_gpa": {"mean": 12.026, "standard_error": 0.888, "cells": 6}, "refractive_index": {"mean": 2.506, "standard_error": 0.019, "cells": 4}, "static_dielectric_constant": {"mean": 7.641, "standard_error": 0.14, "cells": 4}, "tauc_gap_ev": {"mean": 1.704, "standard_error": 0.045, "cells": 4}, "mean_coordination": {"mean": 2.26, "standard_error": 0.0, "cells": 6}, "mean_bond_length_angstrom": {"mean": 2.37, "standard_error": 0.0, "cells": 6}, "formation_energy_ev_per_atom": {"mean": -0.028, "standard_error": 0.001, "cells": 6}, "reuss_lower_bound_on_youngs_modulus_gpa": 10.346, "neighbours": {"Ge": {"Se": {"number": 4.0, "median_distance_angstrom": 2.386}}, "Se": {"Ge": {"number": 0.598, "median_distance_angstrom": 2.386}, "Se": {"number": 1.402, "median_distance_angstrom": 2.356}}}, "spectrum": {"note": "Near and below the gap it includes the defect states that so fast a quench leaves.", "photon_energy_ev": [0.7, 1.2, 1.7, 2.2, 2.7, 3.2, 3.7, 4.2, 4.7], "epsilon_2": [0.0, 0.0, 0.005, 1.316, 3.907, 5.965, 7.1, 6.79, 5.74]}, "notes_on_the_results": {"remarks": ["HSE06's highest filled and lowest empty levels at Γ, which may be a defect's, lie 1.89, 2.05, 1.95, 1.81 eV apart in the cells. It puts the six levels on each side of the gap 0.64 eV further apart, on average, than r²SCAN does.", "The cells' own indices are 2.479, 2.472, 2.516, 2.555, and those cells' mean density is 4.162 g/cm³."]}, "run_times": ["melt and quench on a learned NEP in LAMMPS, and an anneal on PET-MAD-S 1.6, 6 runs (100 atoms): 1,017 to 1,176 s each on 4 vCPUs (AMD EPYC).", "r²SCAN+rVV10 relaxation in VASP, 6 runs (100 atoms): 419 to 1,394 s each on 16 vCPUs (AMD EPYC, Intel Xeon).", "r²SCAN response to a field in VASP, 4 runs (100 atoms): 1,556 to 2,713 s each on 16 vCPUs (AMD EPYC, Intel Xeon).", "r²SCAN+rVV10 force constants in VASP, 4 runs (100 atoms): 527 to 713 s each on 16 vCPUs (AMD EPYC).", "r²SCAN+rVV10 elastic constants in VASP, 6 runs (100 atoms): 712 to 1,462 s each on 16 vCPUs (AMD EPYC, Intel Xeon).", "HSE06 levels in VASP, 4 runs (100 atoms): 146 to 240 s each on 16 vCPUs (AMD EPYC, Intel Xeon).", "r²SCAN optical spectrum in VASP, 4 runs (100 atoms): 519 to 1,021 s each on 16 vCPUs (AMD EPYC)."]}